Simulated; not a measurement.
{"formula": "Ca4CuGa3", "space_group": "Pmm2", "property": "optical response and colour of a metal", "method": {"name": "r²SCAN", "program": "dft", "known_error": "In our tests on 21 metals, its reflectance near 633 nm missed the measured one by 4 percentage points in the median, but by 19 to 28 in copper, TiN and AuAl₂, and in an earlier test by 38 in VN."}, "notes": ["The spectrum is that of independent particles, without local fields or spin–orbit coupling. The free electrons' damping isn't calculated, but taken as 0.1 eV. The transitions between bands are smeared by 0.1 eV, and their lifetimes, which would smooth peaks and dips, are left out.", "A reflectance is a flat surface's at normal incidence, and the colour is that of its mirror reflection in daylight. They and ε are means over polarisations. The film is free-standing and has that mean ε, and the sunlight is AM1.5G. The sphere is far smaller than the wavelength, and a value for a range is a mean over photon energy.", "The lowest plasmon is taken as the first energy at which ε₁ rises through zero with an ε₂ under 2, or under 5 if that zero is sharp. The strongest peak of energy loss can lie far higher. Over 8 eV ε₁ often grazes zero, so the plasmon can be many eV wide, and another zero could have counted. Its energy hasn't been tested against measurement."], "structure": {"cell": {"a": 4.203, "b": 4.323, "c": 11.278}, "sites": [["Ca", "1a", 0, 0, 0], ["Ca", "1b", 0, 0.5, 0.2882], ["Ca", "1c", 0.5, 0, 0.5019], ["Ca", "1d", 0.5, 0.5, 0.7879], ["Cu", "1a", 0, 0, 0.6932], ["Ga", "1b", 0, 0.5, 0.5887], ["Ga", "1c", 0.5, 0, 0.2129], ["Ga", "1d", 0.5, 0.5, 0.0751]], "relaxed_in": "r²SCAN", "starting_structure": "a calculated one from the Alexandria database"}, "values": {"unscreened_plasma_energy_of_free_electrons_eV": 3.65, "least_unscreened_plasma_energy_over_polarisations_eV": 1.32, "polarisation_of_plasmon_and_onset": "along a", "lowest_plasmon_eV": 11.79, "interband_onset_eV": null, "reflectance_percent": {"450 nm": 51, "550 nm": 55, "633 nm": 62, "650 nm": 63}, "permittivity_at_633_nm": {"ε1": -7.3, "ε2": 12}, "interband_ε2": {"0.5 eV": 44, "0.75 eV": 37, "1 eV": 32, "1.25 eV": 20, "1.5 eV": 14, "2 eV": 11, "3 eV": 6.3, "5 eV": 5.3}, "plasmonic_quality_−ε1/ε2_at_633_nm": 0.59, "colour_CIELAB": {"L*": 79, "a*": 4, "b*": 5, "C*": 6}, "sunlight_absorbed_by_an_opaque_piece_percent": 38, "daylight_through_a_10_nm_film_percent": 40, "width_of_hyperbolic_range_eV": 0.0, "absorption_of_a_small_sphere_in_water_um2_per_um3": {"400 to 700 nm": 32, "700 to 1350 nm": 6.3}, "mean_interband_ε2_from_800_to_2500_nm": 29}, "ground_state": {"method": "r²SCAN", "program": "dft", "energy_above_hull_meV_per_atom": 28, "magnetic_order": "none"}, "notes_on_the_results": {"notes": ["The free electrons' plasma energy is 3.65 eV (4.9 along a, 3.8 along b and 1.3 along c). The plasmon is given for light polarised along a, where the crystal conducts best. That polarisation's ε₁ first rises through zero at 4.24 eV, but with an ε₂ of 3.3 that is too damped to count as a plasmon. With such a loss a zero counts only if its width is under a fifth of its energy, and this one's width is 3.56 eV. The lowest zero that is sharp, or has little loss, is the plasmon at 11.79 eV.", "Up to 8 eV, the mean ε₂ of the transitions between bands has a local peak of 5.5 at 4.9 eV. For light polarised along a, the ε₂ of the transitions between bands is already over 1 at 0.3 eV, the lowest energy that is looked at, so no onset is given. A clear window, in which it stays under 1 just above the plasmon, is looked for only where the plasmon lies under 5 eV.", "At 633 nm, by axis, ε is −4.9 + 5.8i along a, −11 + 11i along b and −6.3 + 21i along c. Depending on the polarisation, it reflects 57% along a, 69% along b and 61% along c, a contrast of 12 points.", "Between 0.5 and 5 eV, a small sphere of it in water absorbs with its most prominent peak at 4.04 eV, where its cross-section for each volume is 71 μm² per μm³ and ε is −1.3 + 3.7i for the polarisation that absorbs most. The sphere's plasmon needs ε₁ near −3.5 and a small ε₂.", "From 4.79 eV to 5.71 eV, ε₁ is negative for one polarisation and positive for another, and that is the widest of several such stretches. But to count as hyperbolic it has to be larger in size than ε₂ in both, and no such range is 0.05 eV wide. Within that stretch it comes nearest at 4.98 eV, where ε is 0.72 + 5.0i along a, −0.77 + 5.6i along b and −0.76 + 5.5i along c."]}, "run_times": {"this_property": ["r²SCAN single point with independent-particle optics (8 atoms, 288 k-points, 144-point k-mesh for the optics, 129 bands, k·p interpolation between the k-points): 1.7 min on 4 vCPUs (AMD EPYC)."]}}